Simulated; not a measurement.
{"formula": "BaC2", "space_group": "C2/c", "property": "orbital make-up of the electronic states", "method": {"name": "r²SCAN, with Löwdin's projections of the states", "program": "our DFT code", "known_error": "In our tests on 61 crystals, our DFT code and VASP agreed within 0.05 eV on a centre and 1 point on a share nine times in ten, but another choice of orbitals often changes a share by 10 to 60% of itself, and typically moves a centre by 0.1 eV, or by 0.3 for an early metal's d and 0.7 for a metal's p."}, "notes": ["Our DFT code projects the states on free atoms' orbitals, made orthogonal by Löwdin's method, and our own script averages over energy, so counts and shares are approximate.", "A shell's centre is the mean energy of the middle 80% of its filled states, over all its element's atoms, and its marks are the means around their 10% and 90% points. Its count includes its share of the bonds, so a formally empty shell has one too.", "Energies are from the valence-band top, and states are counted down to −17 eV. A shell may have gaps between its marks, so its centre is a mean and needn't be a level. Weight in a distant band can pull a mark far out, and the centre too.", "The shares of the highest filled and the lowest empty state are means over any states that are degenerate with them. Those within 0.3 eV can differ, since a flatter band nearby can outweigh that state.", "The rest of the states lies in shells that aren't named, such as most elements' outer s, or in no orbital, as between the atoms. Most metals' empty p shells aren't projected on, so their neighbours' counts and shares take in part of that weight.", "The empty d shell of Ba is projected on for the shares, and not for the counts.", "The d shell of Ba is wide enough to take in part of the neighbours' states, so its weight in the filled states can be too high.", "These states are calculated without spin–orbit coupling, which would split Ba 5p.", "The remaining notes are on the crystal's structure and ground state.", "The gap in r²SCAN is typically 20 to 30% too narrow, by our tests."], "values": {"filled_shells": {"Ba 5p": {"electrons_per_atom": 6.0, "centre_eV": -11.17, "lower_mark_eV": -11.7, "upper_mark_eV": -10.7}, "C 2p": {"electrons_per_atom": 3.3, "centre_eV": -1.39, "lower_mark_eV": -7.2, "upper_mark_eV": -0.2}}, "shares_within_0.3_eV_of_the_valence_band_top_percent": {"C 2p": 68, "Ba 5d": 12, "the rest": 20}, "shares_within_0.3_eV_of_the_conduction_band_bottom_percent": {"Ba 5d": 72, "C 2p": 27, "the rest": 1}, "shares_of_the_highest_filled_state_percent": {"C 2p": 67, "Ba 5d": 4, "the rest": 28}, "shares_of_the_lowest_empty_state_percent": {"Ba 5d": 74, "C 2p": 26}}, "structure": {"cell": {"a": 7.572, "b": 4.78, "c": 8.185, "beta": 108.81}, "sites": [["Ba", "4e", 0, 0.1864, 0.25], ["C", "8f", 0.2323, 0.3495, 0.9472]], "relaxed_in": "r²SCAN", "starting_structure": "a calculated one from the Materials Project"}, "ground_state": {"method": "r²SCAN", "program": "our DFT code", "energy_above_hull_meV_per_atom": 44, "magnetic_order": "none"}, "notes_on_the_results": {"notes": ["The highest energy at which Ba 5p holds most of the states is −10.76 eV, and the next band begins 7.25 eV above that."]}, "run_times": {"this_property": ["Our DFT code, r²SCAN single point with density of states, 2 runs (6 atoms, 196 k-points, 1,372-point k-mesh for the density of states): 8 to 10 s each on 16 vCPUs (AMD EPYC).", "Of these, the runs added for the analysis of the shells (methods run: r²SCAN) used 2.7 vCPU-minutes.", "Of these, the runs added for the analysis of the band edges (methods run: r²SCAN) used 2.1 vCPU-minutes.", "A calculation may also rest on runs that weren't added for it."]}}